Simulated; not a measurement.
{"material": "Sn(100) on YOF(0001) (rhombohedral oxyfluoride structure)", "family": "metal films on oxides and halides", "design": {"metal": "Sn(100)", "substrate": "YOF(0001)"}, "interface": "Sn(100) on YOF(0001) (rhombohedral oxyfluoride structure)", "metal_structure": "β-tin", "model": "A clean film on a clean face, at 0 K. It is strained to a common cell with at least six of its atoms to a layer, and never to a smaller one or a multiple of that, even where the two lattices match, so it usually meets the face at many different sites. The work of adhesion is the work to part them, or twice the metal's surface energy if that is less. The contact angle follows from it by the Young–Dupré equation.", "method": "r²SCAN+rVV10 with PAW, in the DFT code. The learned potential PET-MAD searched for the face's reconstruction and the film's placing, and DFT relaxed the lowest that it found, with the ceramic's lower half held and the film's outer layers rigid. There is no dipole correction. Each material's crystal, the ceramic's surface energy and the metal's were calculated once beforehand, and aren't among this design's timed runs. The crystals are from the DFT code, and a surface energy whose method isn't given above is from the DFT code.", "check_against_measurements": {"summary": "The work of adhesion was compared with published wetting, mostly read at second hand (Harding 1970, Ogino 1973, Li 1992, Gladkikh 2015, and others). Nearly all is of liquid drops, whose works were divided by 0.78, the median ratio of the liquids' measured tensions to the calculated surface energies. On 46 pairs, changes were 0.73 J/m² off, against 0.84 for predicting none, but changes of substrate alone were no better than predicting none, and Fe, Co and Ni on silica came out about 1 J/m² too low. So the least change is supported only for a change of metal. A single contact angle, fitted to all pairs, does better, at 0.60. Pairs that reacted in the laboratory were left out, though some are allowed here, such as Ti on MgO. The angle was not scored, and the height and the barrier are unchecked. Three pairs that were found later, on Y₂O₃ and BaTiO₃, were missed by 0.4 to 0.6 J/m², and leave those figures nearly as they are. Only 16 of the listed crystals were compared, so the rest are unchecked, as are films of Sb, Bi and compounds.", "properties": {"work of adhesion": {"bar": "missed, with an error in a change of 0.73 J/m² where at most 0.45 was allowed, and 73% of signs right where 80% were needed", "least_change_taken_as_resolved": "0.8 J/m²"}}, "failed": {"a work of adhesion's change between two substrates": "an error in a change of 0.68 J/m², against a bar of 0.45 and 0.60 for predicting no change"}}, "known_limit": "The work to part is the strained film's, while the metal's surface energy is the unstrained one. The contact angle, the cap on the work of adhesion and any interface energy therefore mix the two, and may be biased where the strain changes the film's area by over 5%, as it does in this cell. The size of that bias wasn't calculated.", "warnings": ["To fit the cell, the film is strained by over 7% in one direction, far more than a thick film would hold. The work to part is that strained film's, while the metal's surface energy, which sets the contact angle and caps the work of adhesion, is the unstrained one."], "caution": "Some of these results are doubtful; see the notes after them.", "work_of_adhesion_J_per_m2": 0.31, "work_to_part_J_per_m2": 0.31, "work_to_part_before_sides_relax_J_per_m2": 0.31, "work_to_part_by_PET_MAD_J_per_m2": 0.12, "given_back_as_sides_relax_J_per_m2": {"film": 0.0, "ceramic": 0.0}, "contact_angle_degrees": null, "metal_surface_energy_J_per_m2": 0.59, "ceramic_surface_energy_mean_of_both_faces_J_per_m2": 0.68, "first_layer_above_highest_ceramic_atom_angstrom": 2.98, "first_layer_to_nearest_ceramic_atom": {"Sn–F": {"least_angstrom": 2.97, "mean_angstrom": 3.28, "film_atoms": 10, "film_atoms_near_the_least": 6, "near_means_within_angstrom": 0.35}, "Sn–Y": {"least_angstrom": 4.0, "mean_angstrom": 4.2, "film_atoms": 10, "film_atoms_near_the_least": 10, "near_means_within_angstrom": 0.35}, "Sn–O": {"least_angstrom": 4.69, "mean_angstrom": 4.91, "film_atoms": 10, "film_atoms_near_the_least": 7, "near_means_within_angstrom": 0.35}}, "in_the_top_angstrom_of_a_cell_of_the_bare_face": "1 F", "area_angstrom2": 99.3, "film_principal_strains": [0.0977, -0.0225], "angle_as_laid_between_film_shortest_in_plane_bond_and_face_shortest_repeat_degrees": 14.7, "k_mesh": [4, 2, 1], "electron_barrier_with_HSE06_edges_eV": 3.16, "ceramic_HSE06_gap_on_its_mesh_eV": 6.66, "barrier_range_over_the_middle_atoms_eV": 0.09, "barrier_definition": "The bulk's HSE06 conduction edge, lined up on the electrostatic potential at the slab's middle atoms, less the slab's r²SCAN+rVV10 Fermi level. The range is the span of those atoms' line-ups. That span is between single sites of a thin, relaxed slab, and isn't the mean's error. In 173 test designs the innermost atoms alone moved the mean by at most about 0.25 eV.", "crystals": ["YOF is indexed in R-3m, with a = 3.786 Å, c = 18.834 Å, as DFT relaxed it. It started from the Crystallography Open Database's entry 2106385, which PET-MAD relaxed first."], "structure_relaxed_by_PET_MAD": {"cell_angstrom": [[5.679, 3.279, 0.0], [-7.572, 13.115, 0.0], [0.0, 0.0, 33.77]], "elements": ["F", "F", "F", "F", "F", "F", "F", "F", "Y", "Y", "Y", "Y", "Y", "Y", "Y", "Y", "O", "O", "O", "O", "O", "O", "O", "O", "O", "O", "O", "O", "O", "O", "O", "O", "Y", "Y", "Y", "Y", "Y", "Y", "Y", "Y", "F", "F", "F", "F", "F", "F", "F", "F", "F", "F", "F", "F", "F", "F", "F", "F", "Y", "Y", "Y", "Y", "Y", "Y", "Y", "Y", "O", "O", "O", "O", "O", "O", "O", "O", "O", "O", "O", "O", "O", "O", "O", "O", "Y", "Y", "Y", "Y", "Y", "Y", "Y", "Y", "F", "F", "F", "F", "F", "F", "F", "F", "Sn", "Sn", "Sn", "Sn", "Sn", "Sn", "Sn", "Sn", "Sn", "Sn", "Sn", "Sn", "Sn", "Sn", "Sn", "Sn", "Sn", "Sn", "Sn", "Sn", "Sn", "Sn", "Sn", "Sn", "Sn", "Sn", "Sn", "Sn", "Sn", "Sn", "Sn", "Sn", "Sn", "Sn", "Sn", "Sn", "Sn", "Sn", "Sn", "Sn"], "positions_angstrom": [[-0.001, 13.114, 5.5], [-3.787, 13.114, 5.5], [1.892, 9.835, 5.5], [-1.894, 9.835, 5.5], [3.785, 6.556, 5.5], [-0.001, 6.556, 5.5], [-1.894, 16.393, 5.5], [1.892, 3.278, 5.5], [-3.786, 10.928, 6.562], [-1.894, 14.207, 6.562], [-1.894, 7.649, 6.562], [-0.0, 10.928, 6.562], [-0.0, 4.37, 6.562], [1.892, 7.649, 6.562], [-5.68, 14.207, 6.562], [3.786, 4.37, 6.562], [-1.894, 12.021, 7.126], [-5.68, 12.021, 7.126], [-0.001, 8.742, 7.126], [-3.787, 8.742, 7.126], [1.892, 5.464, 7.126], [-1.894, 5.464, 7.126], [-3.787, 15.3, 7.126], [-0.001, 2.185, 7.126], [-3.786, 10.928, 8.813], [-1.893, 14.207, 8.813], [-1.893, 7.65, 8.813], [-0.0, 10.928, 8.813], [-0.0, 4.371, 8.813], [1.893, 7.65, 8.813], [-5.679, 14.207, 8.813], [3.786, 4.371, 8.813], [-1.893, 12.021, 9.375], [-5.679, 12.021, 9.375], [-0.0, 8.743, 9.375], [-3.786, 8.743, 9.375], [1.893, 5.464, 9.375], [-1.893, 5.464, 9.375], [-3.786, 15.3, 9.375], [-0.0, 2.185, 9.375], [-5.679, 9.836, 10.426], [-3.786, 13.115, 10.426], [-3.786, 6.558, 10.426], [-1.893, 9.836, 10.426], [-1.893, 3.279, 10.426], [-0.0, 6.558, 10.426], [0.0, 0.0, 10.426], [1.893, 3.279, 10.426], [-1.893, 12.021, 11.837], [-5.679, 12.023, 11.837], [-0.0, 8.745, 11.835], [-3.786, 8.743, 11.834], [1.893, 5.464, 11.836], [-1.895, 5.465, 11.838], [3.786, 2.188, 11.836], [0.001, 2.185, 11.834], [-0.001, 13.115, 12.867], [-3.788, 13.113, 12.867], [1.892, 9.836, 12.865], [-1.893, 9.838, 12.865], [3.783, 6.556, 12.866], [-0.004, 6.555, 12.866], [-1.892, 16.394, 12.866], [1.894, 3.28, 12.865], [-3.788, 10.925, 13.445], [-1.896, 14.206, 13.443], [-1.893, 7.654, 13.446], [0.002, 10.929, 13.447], [-0.003, 4.366, 13.443], [1.886, 7.647, 13.444], [-5.678, 14.212, 13.446], [3.79, 4.373, 13.446], [-0.004, 13.116, 15.149], [-3.79, 13.106, 15.145], [1.898, 9.832, 15.142], [-1.889, 9.845, 15.146], [3.78, 6.56, 15.149], [-0.009, 6.545, 15.147], [-1.888, 16.39, 15.144], [1.897, 3.289, 15.145], [-3.787, 10.923, 15.694], [-1.9, 14.206, 15.692], [-1.894, 7.656, 15.693], [0.006, 10.928, 15.696], [-0.003, 4.362, 15.692], [1.882, 7.649, 15.69], [-5.678, 14.214, 15.693], [3.794, 4.369, 15.693], [-1.897, 12.035, 16.84], [-5.685, 12.019, 16.84], [0.0, 8.732, 16.798], [-3.775, 8.74, 16.797], [1.888, 5.474, 16.836], [-1.912, 5.461, 16.857], [-3.786, 15.292, 16.796], [0.012, 2.19, 16.793], [-2.011, 20.001, 19.865], [0.739, 17.98, 19.804], [-4.604, 21.976, 19.641], [-1.536, 27.156, 19.828], [-4.278, 29.181, 19.707], [-0.257, 22.459, 19.652], [2.354, 20.571, 19.818], [-2.866, 24.46, 19.832], [-5.618, 26.465, 19.821], [-8.193, 28.384, 19.681], [1.148, 21.475, 22.444], [-1.829, 16.171, 22.413], [-1.433, 23.362, 22.419], [-4.146, 25.388, 22.449], [-6.816, 27.36, 22.458], [-0.718, 19.047, 22.456], [-5.643, 30.211, 22.457], [-3.448, 21.092, 22.421], [-0.338, 26.248, 22.45], [-3.05, 28.274, 22.409], [-1.546, 19.683, 25.337], [1.104, 17.716, 25.337], [-4.196, 21.65, 25.337], [-1.168, 26.896, 25.337], [-3.818, 28.863, 25.337], [-0.694, 22.798, 25.337], [1.956, 20.83, 25.337], [-3.344, 24.765, 25.337], [-5.995, 26.732, 25.337], [-8.645, 28.7, 25.337], [1.294, 21.322, 28.27], [-1.735, 16.076, 28.27], [-1.357, 23.29, 28.27], [-4.007, 25.257, 28.27], [-6.657, 27.224, 28.27], [-0.884, 19.191, 28.27], [-5.805, 30.339, 28.27], [-3.534, 21.158, 28.27], [-0.505, 26.404, 28.27], [-3.155, 28.372, 28.27]]}, "structure_relaxed_by_DFT": {"cell_angstrom": [[5.679, 3.279, 0.0], [-7.572, 13.115, 0.0], [0.0, 0.0, 33.77]], "elements": ["F", "F", "F", "F", "F", "F", "F", "F", "Y", "Y", "Y", "Y", "Y", "Y", "Y", "Y", "O", "O", "O", "O", "O", "O", "O", "O", "O", "O", "O", "O", "O", "O", "O", "O", "Y", "Y", "Y", "Y", "Y", "Y", "Y", "Y", "F", "F", "F", "F", "F", "F", "F", "F", "F", "F", "F", "F", "F", "F", "F", "F", "Y", "Y", "Y", "Y", "Y", "Y", "Y", "Y", "O", "O", "O", "O", "O", "O", "O", "O", "O", "O", "O", "O", "O", "O", "O", "O", "Y", "Y", "Y", "Y", "Y", "Y", "Y", "Y", "F", "F", "F", "F", "F", "F", "F", "F", "Sn", "Sn", "Sn", "Sn", "Sn", "Sn", "Sn", "Sn", "Sn", "Sn", "Sn", "Sn", "Sn", "Sn", "Sn", "Sn", "Sn", "Sn", "Sn", "Sn", "Sn", "Sn", "Sn", "Sn", "Sn", "Sn", "Sn", "Sn", "Sn", "Sn", "Sn", "Sn", "Sn", "Sn", "Sn", "Sn", "Sn", "Sn", "Sn", "Sn"], "positions_angstrom": [[-0.001, 13.114, 5.5], [-3.787, 13.114, 5.5], [1.892, 9.835, 5.5], [-1.894, 9.835, 5.5], [3.785, 6.556, 5.5], [-0.001, 6.556, 5.5], [-1.894, 16.393, 5.5], [1.892, 3.278, 5.5], [-3.786, 10.928, 6.562], [-1.894, 14.207, 6.562], [-1.894, 7.649, 6.562], [-0.0, 10.928, 6.562], [-0.0, 4.37, 6.562], [1.892, 7.649, 6.562], [-5.68, 14.207, 6.562], [3.786, 4.37, 6.562], [-1.894, 12.021, 7.126], [-5.68, 12.021, 7.126], [-0.001, 8.742, 7.126], [-3.787, 8.742, 7.126], [1.892, 5.464, 7.126], [-1.894, 5.464, 7.126], [-3.787, 15.3, 7.126], [-0.001, 2.185, 7.126], [-3.786, 10.928, 8.813], [-1.893, 14.207, 8.813], [-1.893, 7.65, 8.813], [-0.0, 10.928, 8.813], [-0.0, 4.371, 8.813], [1.893, 7.65, 8.813], [-5.679, 14.207, 8.813], [3.786, 4.371, 8.813], [-1.893, 12.021, 9.375], [-5.679, 12.021, 9.375], [-0.0, 8.743, 9.375], [-3.786, 8.743, 9.375], [1.893, 5.464, 9.375], [-1.893, 5.464, 9.375], [-3.786, 15.3, 9.375], [-0.0, 2.185, 9.375], [-5.679, 9.836, 10.426], [-3.786, 13.115, 10.426], [-3.786, 6.558, 10.426], [-1.893, 9.836, 10.426], [-1.893, 3.279, 10.426], [0.0, 6.558, 10.426], [0.0, 0.0, 10.426], [1.893, 3.279, 10.426], [-1.889, 12.02, 11.792], [-5.676, 12.021, 11.792], [0.002, 8.743, 11.791], [-3.783, 8.742, 11.791], [1.894, 5.462, 11.792], [-1.891, 5.463, 11.792], [3.789, 2.185, 11.791], [0.002, 2.184, 11.79], [0.006, 13.112, 12.838], [-3.783, 13.112, 12.836], [1.896, 9.836, 12.836], [-1.886, 9.837, 12.837], [3.788, 6.554, 12.837], [0.002, 6.553, 12.835], [-1.889, 16.392, 12.835], [1.897, 3.277, 12.837], [-3.781, 10.926, 13.399], [-1.89, 14.204, 13.398], [-1.889, 7.65, 13.399], [0.007, 10.928, 13.401], [0.001, 4.365, 13.399], [1.894, 7.648, 13.396], [-5.675, 14.207, 13.398], [3.791, 4.37, 13.399], [0.007, 13.114, 15.087], [-3.783, 13.109, 15.084], [1.901, 9.83, 15.086], [-1.883, 9.839, 15.084], [3.784, 6.555, 15.087], [0.004, 6.548, 15.082], [-1.886, 16.39, 15.081], [1.9, 3.279, 15.085], [-3.777, 10.925, 15.648], [-1.891, 14.203, 15.643], [-1.886, 7.651, 15.646], [0.009, 10.928, 15.656], [0.001, 4.363, 15.647], [1.891, 7.649, 15.643], [-5.676, 14.208, 15.646], [3.796, 4.366, 15.65], [-1.884, 12.026, 16.705], [-5.679, 12.02, 16.699], [0.004, 8.728, 16.687], [-3.765, 8.737, 16.684], [1.889, 5.458, 16.704], [-1.882, 5.461, 16.71], [-3.772, 15.296, 16.688], [0.008, 2.182, 16.685], [-1.957, 19.929, 19.819], [0.604, 18.042, 19.592], [-4.749, 22.089, 19.604], [-1.563, 27.093, 19.636], [-4.465, 29.319, 19.715], [-0.323, 22.495, 19.584], [2.194, 20.679, 19.767], [-2.848, 24.403, 19.829], [-5.679, 26.549, 19.678], [-8.159, 28.304, 19.665], [0.998, 21.591, 22.384], [-1.91, 16.208, 22.273], [-1.505, 23.382, 22.364], [-4.335, 25.513, 22.332], [-6.91, 27.436, 22.393], [-0.647, 18.987, 22.373], [-5.729, 30.304, 22.34], [-3.494, 21.132, 22.268], [-0.367, 26.267, 22.343], [-2.99, 28.233, 22.22], [-1.575, 19.696, 25.217], [1.076, 17.728, 25.217], [-4.225, 21.663, 25.217], [-1.196, 26.909, 25.217], [-3.846, 28.876, 25.217], [-0.723, 22.811, 25.217], [1.927, 20.843, 25.217], [-3.373, 24.778, 25.217], [-6.023, 26.745, 25.217], [-8.673, 28.712, 25.217], [1.265, 21.335, 28.15], [-1.764, 16.089, 28.15], [-1.385, 23.302, 28.15], [-4.036, 25.27, 28.15], [-6.686, 27.237, 28.15], [-0.912, 19.204, 28.15], [-5.834, 30.352, 28.15], [-3.562, 21.171, 28.15], [-0.534, 26.417, 28.15], [-3.184, 28.385, 28.15]]}, "notes_on_the_results": {"warnings": ["The first layer's atoms have moved sideways against one another by 0.6 Å in rms, so that layer has turned or rearranged under the rest of the film, and the results are for that structure. In PET-MAD this placing takes 0.12 J/m² to part, against a median of 0.12 for all 16."], "why_null": "Values of contact_angle_degrees that aren't known to be sound are left out."}, "run_times": ["search of a film's placings with PET-MAD (136 atoms): 98 s on 16 vCPUs (AMD EPYC).", "r²SCAN+rVV10 relaxation of a slab, 5 runs (40 to 136 atoms): 30 to 954 s each on 16 vCPUs (AMD EPYC, Intel Xeon).", "r²SCAN+rVV10 relaxation of a joined cell (136 atoms): 461 s on 16 vCPUs (AMD EPYC).", "r²SCAN+rVV10 relaxation of a bare slab, 2 runs (96 atoms): 111 to 169 s each on 16 vCPUs (AMD EPYC, Intel Xeon).", "r²SCAN+rVV10 relaxation of a bare film in the DFT code, 2 runs (40 atoms): 115 to 120 s each on 16 vCPUs (Intel Xeon).", "r²SCAN+rVV10 single point of a crystal (6 atoms): 3 s on 16 vCPUs (AMD EPYC).", "HSE06 single point of a crystal (6 atoms): 13 s on 16 vCPUs (Intel Xeon).", "r²SCAN+rVV10 single point of a joined cell (136 atoms): 163 s on 16 vCPUs (Intel Xeon)."]}